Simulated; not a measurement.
{"material": "Pt(111) on TiO₂(001) (brookite structure)", "family": "metal films on oxides and halides", "design": {"metal": "Pt(111)", "substrate": "brookite-TiO2(001)"}, "interface": "Pt(111) on TiO₂(001) (brookite structure)", "metal_structure": "fcc", "model": "A clean film on a clean face, at 0 K. It is strained to a common cell with at least six of its atoms to a layer, and never to a smaller one or a multiple of that, even where the two lattices match, so it usually meets the face at many different sites. The work of adhesion is the work to part them, or twice the metal's surface energy if that is less. The contact angle follows from it by the Young–Dupré equation.", "method": "r²SCAN+rVV10 with PAW at 450 eV, in the DFT code. The learned potential PET-MAD searched for the face's reconstruction and the film's placing, and DFT relaxed the lowest that it found, with the ceramic's lower half held and the film's outer layers rigid. There is no dipole correction. Each material's crystal and surface energy, and an insulator's band edges, were calculated once beforehand, and aren't among this design's timed runs.", "check_against_measurements": {"summary": "The work of adhesion was compared with published wetting, mostly read at second hand (Harding 1970, Ogino 1973, Li 1992, Gladkikh 2015, and others). Nearly all is of liquid drops, whose works were divided by 0.78, the median ratio of the liquids' measured tensions to the calculated surface energies. On 46 pairs, changes were 0.73 J/m² off, against 0.84 for predicting none, but changes of substrate alone were no better than predicting none, and Fe, Co and Ni on silica came out about 1 J/m² too low. So the least change is supported only for a change of metal. A single contact angle, fitted to all pairs, does better, at 0.60. Pairs that reacted in the laboratory were left out, though some are allowed here, such as Ti on MgO. The angle was not scored, and the height and the barrier are unchecked. Three pairs that were found later, on Y₂O₃ and BaTiO₃, were missed by 0.4 to 0.6 J/m², and leave those figures nearly as they are. Only 16 of the listed crystals were compared, so the rest are unchecked, as are films of Sb, Bi and compounds.", "properties": {"work of adhesion": {"bar": "missed, with an error in a change of 0.73 J/m² where at most 0.45 was allowed, and 73% of signs right where 80% were needed", "least_change_taken_as_resolved": "0.8 J/m²"}}, "failed": {"a work of adhesion's change between two substrates": "an error in a change of 0.68 J/m², against a bar of 0.45 and 0.60 for predicting no change"}}, "known_limit": "The work to part is the strained film's, while the metal's surface energy is the unstrained one. The contact angle, the cap on the work of adhesion and any interface energy therefore mix the two, and may be biased where the strain changes the film's area by over 5%, as it does in this cell. The size of that bias wasn't calculated.", "warnings": ["A barrier below about 1 eV may be no barrier at all, since r²SCAN's Fermi level stops near its own conduction edge, which lies up to 0.8 eV below HSE06's.", "There is no Hubbard U, and no spin unless the metal is a magnet, so electrons that pass to the oxide's cations are poorly described."], "work_of_adhesion_J_per_m2": 1.17, "work_to_part_J_per_m2": 1.17, "work_to_part_before_sides_relax_J_per_m2": 1.64, "work_to_part_by_PET_MAD_J_per_m2": 0.79, "given_back_as_sides_relax_J_per_m2": {"film": 0.09, "ceramic": 0.38}, "contact_angle_degrees": 116, "metal_surface_energy_J_per_m2": 2.1, "ceramic_surface_energy_mean_of_both_faces_J_per_m2": 1.31, "first_layer_above_highest_ceramic_atom_angstrom": 1.98, "first_layer_to_nearest_ceramic_atom": {"Pt–O": {"least_angstrom": 2.07, "mean_angstrom": 2.49, "film_atoms": 13, "film_atoms_near_the_least": 8, "near_means_within_angstrom": 0.35}, "Pt–Ti": {"least_angstrom": 2.72, "mean_angstrom": 2.98, "film_atoms": 13, "film_atoms_near_the_least": 9, "near_means_within_angstrom": 0.35}}, "in_the_top_angstrom_of_a_cell_of_the_bare_face": "4 O and 2 Ti", "area_angstrom2": 93.9, "film_principal_strains": [0.0579, 0.0234], "angle_as_laid_between_film_shortest_in_plane_bond_and_face_shortest_repeat_degrees": 14.3, "k_mesh": [3, 3, 1], "electron_barrier_with_HSE06_edges_eV": 0.92, "ceramic_HSE06_gap_on_its_mesh_eV": 3.87, "barrier_range_over_the_middle_atoms_eV": 0.47, "barrier_definition": "The bulk's HSE06 conduction edge, lined up on the electrostatic potential at the slab's middle atoms, less the slab's r²SCAN+rVV10 Fermi level. The range is the span of those atoms' line-ups. That span is between single sites of a thin, relaxed slab, and isn't the mean's error. In 173 test designs the innermost atoms alone moved the mean by at most about 0.25 eV.", "bulk_HSE06_and_r2SCAN_edges_seconds_on_16_CPUs": 169, "crystals": ["TiO₂ is indexed in Pbca, with a = 5.121 Å, b = 9.170 Å, c = 5.443 Å, as DFT relaxed it. It started from the Crystallography Open Database's entry 9009087, which PET-MAD relaxed first."], "structure_relaxed_by_PET_MAD": {"cell_angstrom": [[-10.242, 0.0, 0.0], [-5.121, -9.17, 0.0], [0.0, 0.0, 29.619]], "elements": ["O", "O", "O", "O", "O", "O", "O", "O", "Ti", "Ti", "Ti", "Ti", "Ti", "Ti", "Ti", "Ti", "O", "O", "O", "O", "O", "O", "O", "O", "O", "O", "O", "O", "O", "O", "O", "O", "Ti", "Ti", "Ti", "Ti", "Ti", "Ti", "Ti", "Ti", "O", "O", "O", "O", "O", "O", "O", "O", "O", "O", "O", "O", "O", "O", "O", "O", "Ti", "Ti", "Ti", "Ti", "Ti", "Ti", "Ti", "Ti", "O", "O", "O", "O", "O", "O", "O", "O", "O", "O", "O", "O", "O", "O", "O", "O", "Ti", "Ti", "Ti", "Ti", "Ti", "Ti", "Ti", "Ti", "O", "O", "O", "O", "O", "O", "O", "O", "Pt", "Pt", "Pt", "Pt", "Pt", "Pt", "Pt", "Pt", "Pt", "Pt", "Pt", "Pt", "Pt", "Pt", "Pt", "Pt", "Pt", "Pt", "Pt", "Pt", "Pt", "Pt", "Pt", "Pt", "Pt", "Pt", "Pt", "Pt", "Pt", "Pt", "Pt", "Pt", "Pt", "Pt", "Pt", "Pt", "Pt", "Pt", "Pt", "Pt", "Pt", "Pt", "Pt", "Pt", "Pt", "Pt", "Pt", "Pt", "Pt", "Pt", "Pt", "Pt"], "positions_angstrom": [[-9.666, -4.512, 5.5], [-4.545, -4.512, 5.5], [-8.257, -9.097, 5.5], [-13.378, -9.097, 5.5], [-7.317, -2.49, 5.737], [-2.196, -2.49, 5.737], [-5.485, -7.075, 5.736], [-10.606, -7.075, 5.736], [-7.043, -7.952, 6.2], [-12.164, -7.952, 6.2], [-5.759, -3.367, 6.2], [-10.88, -3.367, 6.2], [-8.171, -1.288, 6.796], [-3.05, -1.288, 6.796], [-9.753, -5.872, 6.796], [-4.632, -5.872, 6.796], [-8.009, -6.652, 7.031], [-13.13, -6.652, 7.031], [-9.914, -2.067, 7.031], [-4.793, -2.067, 7.031], [-6.137, -4.672, 7.357], [-11.258, -4.672, 7.357], [-6.665, -0.088, 7.356], [-1.544, -0.088, 7.356], [-8.662, -4.652, 8.391], [-3.541, -4.652, 8.391], [-9.261, -0.067, 8.391], [-4.14, -0.067, 8.391], [-5.39, -6.737, 8.517], [-10.511, -6.737, 8.517], [-7.413, -2.152, 8.518], [-2.292, -2.152, 8.518], [-5.738, -1.16, 8.71], [-10.86, -1.16, 8.71], [-7.064, -5.745, 8.71], [-12.186, -5.745, 8.71], [-9.533, -7.987, 9.699], [-14.654, -7.987, 9.699], [-8.391, -3.402, 9.699], [-3.27, -3.402, 9.699], [-10.06, -2.471, 9.786], [-4.939, -2.471, 9.786], [-7.864, -7.056, 9.786], [-12.985, -7.056, 9.786], [-6.741, -4.494, 9.997], [-11.862, -4.494, 9.997], [-6.062, -9.079, 9.997], [-11.183, -9.079, 9.997], [-9.304, -4.501, 11.139], [-4.179, -4.491, 11.128], [-8.626, -9.069, 11.138], [-13.742, -9.084, 11.124], [-7.473, -2.453, 11.308], [-2.339, -2.458, 11.312], [-5.335, -7.038, 11.322], [-10.452, -7.048, 11.313], [-6.977, -7.975, 11.415], [-12.097, -8.013, 11.407], [-5.828, -3.394, 11.395], [-10.946, -3.433, 11.43], [-8.325, -1.164, 12.42], [-3.194, -1.166, 12.406], [-9.609, -5.775, 12.422], [-4.471, -5.738, 12.415], [-7.91, -6.709, 12.595], [-13.057, -6.758, 12.562], [-9.988, -2.174, 12.616], [-4.86, -2.147, 12.55], [-6.099, -4.653, 12.73], [-11.223, -4.715, 12.741], [-6.697, -0.105, 12.727], [-1.581, -0.094, 12.723], [-8.75, -4.668, 13.872], [-3.551, -4.74, 13.858], [-9.263, -0.073, 13.828], [-4.063, -0.144, 13.9], [-5.389, -6.647, 14.076], [-10.484, -6.782, 14.074], [-7.431, -2.112, 14.038], [-2.257, -2.177, 14.037], [-5.679, -1.314, 14.182], [-10.839, -1.224, 14.173], [-7.095, -5.742, 14.182], [-12.208, -5.973, 14.189], [-9.544, -7.999, 15.12], [-4.548, -7.94, 15.036], [-8.38, -3.322, 15.027], [-3.118, -3.431, 15.038], [-9.887, -2.254, 15.443], [-4.772, -2.558, 15.294], [-7.988, -6.928, 15.35], [-13.057, -7.212, 15.292], [-6.867, -4.39, 15.474], [-11.981, -4.671, 15.542], [-6.05, -9.038, 15.441], [-11.053, -9.225, 15.506], [-19.817, -11.953, 17.402], [-17.098, -11.362, 17.588], [-14.253, -10.701, 17.437], [-21.773, -9.79, 17.447], [-19.005, -9.22, 17.548], [-20.536, -14.974, 17.556], [-17.744, -14.088, 17.538], [-14.956, -13.569, 17.59], [-22.494, -12.876, 17.471], [-16.223, -8.657, 17.492], [-18.557, -16.887, 17.393], [-26.023, -16.25, 17.574], [-23.292, -15.727, 17.477], [-21.392, -11.6, 19.652], [-18.655, -10.931, 19.715], [-15.815, -10.233, 19.729], [-13.094, -9.529, 19.583], [-20.583, -8.789, 19.748], [-22.118, -14.489, 19.709], [-19.366, -13.692, 19.65], [-16.58, -13.008, 19.746], [-24.039, -12.332, 19.689], [-22.875, -17.291, 19.724], [-20.127, -16.622, 19.659], [-17.429, -15.815, 19.728], [-24.837, -15.171, 19.736], [-22.925, -11.148, 21.852], [-20.167, -10.443, 21.852], [-17.41, -9.738, 21.852], [-14.652, -9.032, 21.852], [-11.894, -8.327, 21.852], [-23.713, -13.97, 21.852], [-20.955, -13.264, 21.852], [-18.198, -12.559, 21.852], [-15.44, -11.854, 21.852], [-24.5, -16.791, 21.852], [-21.743, -16.086, 21.852], [-18.985, -15.38, 21.852], [-16.228, -14.675, 21.852], [-19.773, -12.089, 24.119], [-17.016, -11.383, 24.119], [-14.258, -10.678, 24.119], [-21.743, -9.973, 24.119], [-18.985, -9.267, 24.119], [-20.561, -14.91, 24.119], [-17.804, -14.205, 24.119], [-15.046, -13.499, 24.119], [-22.531, -12.794, 24.119], [-16.228, -8.562, 24.119], [-18.591, -17.026, 24.119], [-26.076, -16.321, 24.119], [-23.319, -15.616, 24.119]]}, "structure_relaxed_by_DFT": {"cell_angstrom": [[-10.242, 0.0, 0.0], [-5.121, -9.17, 0.0], [0.0, 0.0, 29.619]], "elements": ["O", "O", "O", "O", "O", "O", "O", "O", "Ti", "Ti", "Ti", "Ti", "Ti", "Ti", "Ti", "Ti", "O", "O", "O", "O", "O", "O", "O", "O", "O", "O", "O", "O", "O", "O", "O", "O", "Ti", "Ti", "Ti", "Ti", "Ti", "Ti", "Ti", "Ti", "O", "O", "O", "O", "O", "O", "O", "O", "O", "O", "O", "O", "O", "O", "O", "O", "Ti", "Ti", "Ti", "Ti", "Ti", "Ti", "Ti", "Ti", "O", "O", "O", "O", "O", "O", "O", "O", "O", "O", "O", "O", "O", "O", "O", "O", "Ti", "Ti", "Ti", "Ti", "Ti", "Ti", "Ti", "Ti", "O", "O", "O", "O", "O", "O", "O", "O", "Pt", "Pt", "Pt", "Pt", "Pt", "Pt", "Pt", "Pt", "Pt", "Pt", "Pt", "Pt", "Pt", "Pt", "Pt", "Pt", "Pt", "Pt", "Pt", "Pt", "Pt", "Pt", "Pt", "Pt", "Pt", "Pt", "Pt", "Pt", "Pt", "Pt", "Pt", "Pt", "Pt", "Pt", "Pt", "Pt", "Pt", "Pt", "Pt", "Pt", "Pt", "Pt", "Pt", "Pt", "Pt", "Pt", "Pt", "Pt", "Pt", "Pt", "Pt", "Pt"], "positions_angstrom": [[-9.666, -4.512, 5.5], [-4.545, -4.512, 5.5], [-8.257, -9.097, 5.5], [-13.378, -9.097, 5.5], [-7.317, -2.49, 5.737], [-2.196, -2.49, 5.737], [-5.485, -7.075, 5.736], [-10.606, -7.075, 5.736], [-7.043, -7.952, 6.2], [-12.164, -7.952, 6.2], [-5.759, -3.367, 6.2], [-10.88, -3.367, 6.2], [-8.171, -1.288, 6.796], [-3.05, -1.288, 6.796], [-9.753, -5.872, 6.796], [-4.632, -5.872, 6.796], [-8.009, -6.652, 7.031], [-13.13, -6.652, 7.031], [-9.914, -2.067, 7.031], [-4.793, -2.067, 7.031], [-6.137, -4.672, 7.357], [-11.258, -4.672, 7.357], [-6.665, -0.088, 7.356], [-1.544, -0.088, 7.356], [-8.662, -4.652, 8.391], [-3.541, -4.652, 8.391], [-9.261, -0.067, 8.391], [-4.14, -0.067, 8.391], [-5.39, -6.737, 8.517], [-10.511, -6.737, 8.517], [-7.413, -2.152, 8.518], [-2.292, -2.152, 8.518], [-5.738, -1.16, 8.71], [-10.86, -1.16, 8.71], [-7.064, -5.745, 8.71], [-12.186, -5.745, 8.71], [-9.533, -7.987, 9.699], [-14.654, -7.987, 9.699], [-8.391, -3.402, 9.699], [-3.27, -3.402, 9.699], [-10.06, -2.471, 9.786], [-4.939, -2.471, 9.786], [-7.864, -7.056, 9.786], [-12.985, -7.056, 9.786], [-6.741, -4.494, 9.997], [-11.862, -4.494, 9.997], [-6.062, -9.079, 9.997], [-11.183, -9.079, 9.997], [-9.301, -4.494, 11.119], [-4.176, -4.485, 11.114], [-8.636, -9.062, 11.119], [-13.749, -9.078, 11.111], [-7.482, -2.452, 11.304], [-2.35, -2.456, 11.302], [-5.329, -7.036, 11.316], [-10.452, -7.045, 11.3], [-6.971, -7.967, 11.418], [-12.093, -8.012, 11.413], [-5.838, -3.392, 11.399], [-10.954, -3.424, 11.432], [-8.346, -1.163, 12.421], [-3.219, -1.161, 12.401], [-9.591, -5.775, 12.412], [-4.459, -5.732, 12.419], [-7.906, -6.698, 12.549], [-13.049, -6.742, 12.519], [-10.004, -2.158, 12.558], [-4.884, -2.13, 12.505], [-6.106, -4.65, 12.72], [-11.23, -4.714, 12.726], [-6.698, -0.108, 12.72], [-1.586, -0.093, 12.705], [-8.758, -4.665, 13.849], [-3.562, -4.734, 13.849], [-9.259, -0.077, 13.816], [-4.061, -0.155, 13.888], [-5.392, -6.649, 14.06], [-10.468, -6.779, 14.044], [-7.46, -2.118, 14.042], [-2.276, -2.178, 14.012], [-5.709, -1.314, 14.162], [-10.866, -1.207, 14.147], [-7.089, -5.722, 14.172], [-12.178, -5.949, 14.151], [-9.545, -8.005, 15.12], [-4.554, -7.938, 15.031], [-8.417, -3.329, 15.042], [-3.112, -3.425, 15.042], [-9.934, -2.275, 15.366], [-4.785, -2.558, 15.238], [-7.992, -6.918, 15.303], [-13.065, -7.198, 15.23], [-6.859, -4.381, 15.439], [-11.942, -4.656, 15.476], [-6.083, -9.026, 15.386], [-11.093, -9.203, 15.447], [-19.84, -11.903, 17.349], [-17.103, -11.38, 17.542], [-14.198, -10.7, 17.422], [-21.771, -9.75, 17.4], [-18.968, -9.22, 17.498], [-20.496, -14.972, 17.557], [-17.692, -14.096, 17.478], [-14.912, -13.584, 17.537], [-22.473, -12.86, 17.425], [-16.168, -8.688, 17.428], [-18.474, -16.814, 17.318], [-25.955, -16.268, 17.534], [-23.223, -15.741, 17.441], [-21.364, -11.599, 19.586], [-18.652, -10.934, 19.641], [-15.792, -10.239, 19.656], [-13.062, -9.498, 19.55], [-20.561, -8.804, 19.674], [-22.119, -14.465, 19.642], [-19.336, -13.675, 19.59], [-16.564, -13.019, 19.671], [-24.03, -12.321, 19.63], [-22.838, -17.285, 19.658], [-20.106, -16.64, 19.596], [-17.424, -15.825, 19.649], [-24.802, -15.181, 19.675], [-22.922, -11.141, 21.745], [-20.164, -10.436, 21.745], [-17.407, -9.731, 21.745], [-14.649, -9.025, 21.745], [-11.892, -8.32, 21.745], [-23.71, -13.963, 21.745], [-20.952, -13.258, 21.745], [-18.195, -12.552, 21.745], [-15.437, -11.847, 21.745], [-24.498, -16.784, 21.745], [-21.74, -16.079, 21.745], [-18.983, -15.374, 21.745], [-16.225, -14.668, 21.745], [-19.77, -12.082, 24.012], [-17.013, -11.376, 24.012], [-14.255, -10.671, 24.012], [-21.74, -9.966, 24.012], [-18.983, -9.26, 24.012], [-20.558, -14.903, 24.012], [-17.801, -14.198, 24.012], [-15.043, -13.493, 24.012], [-22.528, -12.787, 24.012], [-16.225, -8.555, 24.012], [-18.589, -17.019, 24.012], [-26.074, -16.314, 24.012], [-23.316, -15.609, 24.012]]}, "run_times": ["search of a film's placings with PET-MAD (148 atoms): 195 s on 16 vCPUs (AMD EPYC).", "r²SCAN+rVV10 relaxation of a slab, 5 runs (52 to 148 atoms): 86 to 804 s each on 16 vCPUs (AMD EPYC, Intel Xeon).", "r²SCAN+rVV10 levels of a slab (148 atoms): 201 s on 16 vCPUs (Intel Xeon)."]}